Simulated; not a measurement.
{"formula": "PrAcS3", "space_group": "Pnma", "property": "effective masses", "method": {"name": "r²SCAN+rVV10 without spin–orbit coupling or phonons, as the bare bands' conductivity masses, averaged over each edge's carriers at 300 K", "program": "Our DFT code and BoltzTraP2 26.3.1", "known_error": "We have no test with 4f electrons in the core, and in our tests against HSE06 with spin–orbit coupling, r²SCAN's mean masses were 8% off for the electrons of 12 semiconductors and 13% off for the holes of nine, which were mostly too light."}, "notes": ["A carrier's mass is the harmonic mean over directions.", "The distance to the next band is the least at one k-point, among the states within 0.1 eV of the edge.", "Spin–orbit coupling on its heavy atoms can change the masses markedly.", "Real 4f levels, which are left out, can lie within the gap, and then take the place of a band edge.", "The remaining notes are on the crystal's structure and ground state.", "Pr is calculated as trivalent, with its 4f electrons held in the core, so their moment and levels are left out. Its PAW file is pslibrary's, regenerated with an added f projector that was set by agreement with VASP.", "The gap in r²SCAN+rVV10 is typically 20 to 30% too narrow, by our tests.", "The ground state's values with spin–orbit coupling are our DFT code's without it, plus the changes that VASP finds in r²SCAN, since our DFT code can't add it with our PAW files that hold 4f electrons in the core."], "values": {"electron_mass_mₑ": 0.45, "electron_masses_by_direction_mₑ": {"along b": 0.42, "along c": 0.46, "along a": 0.46}, "electron_density_of_states_mass_mₑ": 0.44, "effective_density_of_conduction_states_at_300_K_per_cm3": 7.3e+18, "conduction_bottom_at": "Γ", "distance_to_the_next_conduction_band_eV": 0.48, "hole_mass_mₑ": 1.1, "hole_masses_by_direction_mₑ": {"along a": 0.99, "along c": 1.2, "along b": 1.2}, "hole_density_of_states_mass_mₑ": 2.6, "effective_density_of_valence_states_at_300_K_per_cm3": 1.1e+20, "valence_top_at": "Γ", "distance_to_the_next_valence_band_eV": 0.0}, "structure": {"cell": {"a": 7.669, "b": 4.227, "c": 16}, "sites": [["Pr", "4c", 0.2321, 0.25, 0.0448], ["Ac", "4c", 0.3555, 0.25, 0.7997], ["S", "4c", 0.1278, 0.25, 0.4392], ["S", "4c", 0.3514, 0.25, 0.2165], ["S", "4c", 0.4884, 0.25, 0.6063]], "relaxed_in": "r²SCAN+rVV10", "starting_structure": "a calculated one from the Alexandria database"}, "ground_state": {"method": "r²SCAN+rVV10", "program": "our DFT code", "energy_above_hull_meV_per_atom": 0, "magnetic_order_without_4f_moments": "none"}, "run_times": {"this_property": ["Our DFT code, r²SCAN+rVV10 single point with band energies, 6 runs (20 atoms, 16 k-points): from 13 s (bands at 32 k-points) to 59 s (bands at 320 k-points) on 16 vCPUs (AMD EPYC), summing to 4.0 min.", "BoltzTraP2, band interpolation and Boltzmann transport (20 atoms, 8 bands, 634 irreducible k-points): 16 s on 4 vCPUs (AMD EPYC).", "Together these used 65 vCPU-minutes."]}}